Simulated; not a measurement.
{"formula": "CeRu2Si2", "space_group": "I4/mmm", "property": "band gap", "method": {"name": "HSE06, without phonons or spin–orbit coupling", "program": "dft", "known_error": "In our tests HSE06 closed several narrow gaps, of up to 0.3 eV, and an optical one of 0.75 eV. A zero can also be false where the real crystal has a lower symmetry."}, "notes": ["The remaining notes are on the crystal's structure and ground state.", "r²SCAN leaves the 4f electron of trivalent Ce at the Fermi level, which can make an insulator a metal. A partly filled 4f shell has several states in r²SCAN, and a calculation can end in one that is up to 0.1 eV per atom above the lowest.", "r²SCAN can give a metal moments that are too large, or that the real one lacks, and can choose the wrong order."], "caution": "Some of these results are doubtful; see the notes after them.", "values": {"band_gap_eV": 0.0}, "measured": ["Measured: band gap 0 eV (tetragonal, a metal, no gap).", "Measured: band gap 0 eV (a metal, no gap)."], "structure": {"cell": {"a": 4.201, "c": 9.72}, "sites": [["Ce", "2a", 0, 0, 0], ["Ru", "4d", 0, 0.5, 0.25], ["Si", "4e", 0, 0, 0.3644]], "relaxed_in": "r²SCAN", "starting_structure": "a measured one from the Crystallography Open Database"}, "ground_state": {"method": "r²SCAN", "program": "dft", "energy_above_hull_meV_per_atom": 0, "band_gap_eV": 0.0, "magnetic_order": "ferromagnetic"}, "notes_on_the_results": {"notes": ["Neither spin has a gap at the Fermi level in HSE06.", "HSE06's state is the lower of two that were found with the d or f orbitals filled differently, by 127 meV per atom."]}, "run_times": {"this_property": ["HSE06 single point with band energies, 2 runs (5 atoms, 243 k-points, bands at 9 k-points, spin-polarised): 3.5 to 6.1 min each on 16 vCPUs (AMD EPYC).", "PBEsol+U single point, 2 runs (5 atoms, 32 k-points, spin-polarised): 4 s each on 4 vCPUs (AMD EPYC).", "PBEsol+U search for the lowest filling of the orbitals (5 atoms, 32 k-points, spin-polarised, light settings): 4 s on 4 vCPUs (AMD EPYC).", "Together these used 2.6 vCPU-hours."]}}